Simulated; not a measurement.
{"fragment": "Cp", "formula": "C5H5", "covered_by": "I*, 6 in the cell, or 3.7 a nm²", "abbreviations": {"Cp": "cyclopentadienyl, C5H5"}, "face": "NiAl(110)", "about": "Part of a network of reactions for the thermal atomic layer deposition of NiAl on itself. The slab was cut from the crystal at rev-vdW-DF2's lattice (a = 2.881 Å), and is 6.2 Å thick, with its lowest 50% of atoms held and Al and Ni outermost. In rev-vdW-DF2 it had the lowest surface energy of 8 endings of 5 low-index faces that aren't polar, each in its smallest cell, at chemical potentials midway between those of the film's equilibria with its two neighbouring solids. In rev-vdW-DF2's tests of this slab with Cl, CO and an adatom, a finer k-mesh than the energies' moved an energy of adsorption by up to 0.02 eV (1.2%), a wider cell (where the site was the same) by 0.01 eV (1.1%), and more held layers by 0.04 eV (2.9%), where the percentages are of those energies' mean size.", "method": "Plane-wave PAW DFT in our DFT code. rev-vdW-DF2 made the structures and vibrations, from starts that learned potentials proposed, and r²SCAN+rVV10, optB88-vdW and RPBE are single points on those structures. optB88-vdW is close kin to rev-vdW-DF2, so their agreement shows little. RPBE has no dispersion, so it binds large fragments too weakly, to the slab and to each other. A star marks what is adsorbed. Energies are electronic, with no zero-point energy unless they say so. PET-MAD ran with D3 dispersion. The slab is Al56Ni56, with its lowest 56 atoms held, in a cell of 1.64 nm² by 22.5 Å, with a dipole correction. Its k-mesh is 2×2 shifted for structures and 3×3 for energies, which are extrapolated from a Gaussian smearing of 0.2 eV. Each energy had a search for lower electronic states. rev-vdW-DF2's also tested for a magnet, and the other methods have spin only where it found one. In a bond or a structure the slab's atoms are marked (s) and the layer's (l), and z is from the slab's highest atom under the layer alone. Atoms count as bonded within 1.22 times the sum of their covalent radii plus 0.1 Å, and hollows of different stacking aren't told apart. Wavenumbers are with the slab held still, so by the reduced mass the stretch of a bond to one of its atoms is too low, by up to about half where that atom is much the lighter. The layer is held still too, so the stretch of a heavy atom's bond to one of its light atoms can be several times too low. The layer's copies are spectators, and whatever the equation names is added to them. Every structure has that same count, which stay whole on the slab but are arranged anew, and its energy is taken against the layer alone, as its own search arranged it, which needn't be the lowest way. What is added can squeeze the spectators into the rest of a small cell, which can cost more than on a wide face at this coverage. Only a metal atom that is added, bare or in a complex, may bond to spectators, and not if one of its ligands is their like. Any other bond to one counts as another species, and so as another step. Whether such a layer would form, or last at a process's temperature, isn't tested here.", "the_layer_alone_in_rev-vdW-DF2": {"copies_by_their_bonds": {"I to 1 Al and 2 Ni": 4, "I to 2 Al and 2 Ni": 2}}, "known_errors": ["Against 9 binding energies of H, O and small molecules on Ru, Rh and Ir, derived from measurements, the mean absolute error was 0.33 eV (29% of the mean size) in rev-vdW-DF2, 0.49 (43%) in r²SCAN+rVV10, 0.33 (29%) in optB88-vdW and 0.29 (25%) in RPBE. In rev-vdW-DF2, all of them were too strong. RPBE's error is mostly that of NH₃ and two alkanes, which it binds too weakly or not at all. In rev-vdW-DF2, 7 differences between them of over 0.2 eV (0.61 on average) were 25% off, and 100% had the right sign. So rev-vdW-DF2 missed our pass mark (0.2 eV and 25%, with differences under 50% off and 85% right in sign). Trends between faces are barely tested. No measured case had a halogen, a precursor or a large ligand, or was on Mo or a compound.", "That check is of clean faces. Among spectators only two values were checked, water's binding among O on Ru and CO's barrier to burning among O on Rh (with 0.44 of a layer, against the measured 0.5), and the mean absolute error was 0.18 eV (20% of the mean size) in rev-vdW-DF2, 0.33 (37%) in r²SCAN+rVV10, 0.18 (21%) in optB88-vdW and 0.27 (30%) in RPBE. These are too few for a pass.", "A lower arrangement may exist. A fragment that is no step's reactant has seldom had such a start.", "Of 161 random states and tops on covered faces, a search twice as long from another seed found one lower by over 0.1 eV for 29 (18%), by 1.12 eV at most, and only a higher one for 25. It found one for 1 of the 2 that had none.", "In 14 random cases with no spin in the narrower cells, VASP's r²SCAN+rVV10 gave the saddles' heights over their two ends within 0.008 eV of this program's on average (1.0% of their mean size), and 0.04 eV at worst."], "search": "The learned potential PET-MAD relaxed 56 starts, and then 32 changes to the lowest. Another learned potential relaxed the lowest again. DFT relaxed 2 of the proposed structures.", "reaction": "5 CH4(g) → (Cp)* + 7.5 H2(g)", "its_energy_eV": {"covered": {"rev-vdW-DF2": 5.24, "r²SCAN+rVV10": 5.79, "optB88-vdW": 5.3, "RPBE": 7.13, "range": "1.89 eV, 32% of their mean size (0.55 eV without RPBE)", "signs": "agree"}, "clean": {"rev-vdW-DF2": 5.38, "r²SCAN+rVV10": 5.9, "optB88-vdW": 5.48, "RPBE": 7.09}}, "rise_from_the_clean_face_eV": {"rev-vdW-DF2": -0.14, "r²SCAN+rVV10": -0.11, "optB88-vdW": -0.17, "RPBE": 0.04, "range": "0.21 eV, 183% of their mean size (0.06 eV without RPBE)", "signs": "differ, but only by RPBE's"}, "in_rev-vdW-DF2": {"bonded": "C to 1 Al and 1 Ni (×2); C to 1 Ni (×2); C to 1 Al", "bonded_on_the_clean_face": "C to 1 Ni (×2); C to 1 Al; C to 1 Al and 1 Ni (×2)", "bonds_to_the_slab_Å": {"C1–Ni(s)": [2.18], "C1–Al(s)": [2.5], "C3–Ni(s)": [2.18], "C3–Al(s)": [2.52], "C5–Ni(s)": [2.15], "C7–Al(s)": [2.13], "C9–Ni(s)": [2.14]}, "own_bonds_Å": {"C1–C3": 1.48, "C3–C5": 1.43, "C5–C7": 1.47, "C1–C9": 1.43, "C7–C9": 1.47}, "bader_charge_e": -0.9, "bader_charges_e": {"C1": -0.24, "C3": -0.23, "C5": -0.13, "C7": -0.44, "C9": -0.13}, "work_function_eV": {"the_layer_alone": 4.33, "with_it": 4.13}, "wavenumbers_cm-1": "120 135 143 214 284 307 558 568 683 751 764 768 784 871 886 925 946 971 1024 1034 1214 1264 1273 1331 1347 3055 3060 3069 3090 3094", "to_the_nearest_spectators_Å": ["H2–I(l) 3.07", "H4–I(l) 3.12", "H6–I(l) 3.35"], "structure_Å": "C1 0.00 0.00 1.90; H2 -0.95 0.35 2.32; C3 1.22 0.85 1.90; H4 1.21 1.86 2.32; C5 2.35 -0.02 1.99; H6 3.31 0.30 2.40; C7 1.89 -1.41 2.03; H8 2.42 -2.17 2.61; C9 0.43 -1.37 1.98; H10 -0.20 -2.16 2.40; Al(s) -0.16 1.50 -0.10; Ni(s) -0.26 -1.01 -0.01; Ni(s) 2.24 0.75 -0.02; Al(s) 2.25 -1.92 -0.01; I(l) -3.74 1.61 2.13; I(l) 0.91 4.96 2.11; I(l) 5.76 -1.97 2.12"}, "notes": ["Some of the clean face's values are from a cell of another width."], "run_times": ["a search for a fragment's layers with the learned potential PET-MAD (130 atoms): 2,833 s on 16 vCPUs (Intel Xeon).", "anneals by molecular dynamics, and relaxations with a learned potential, and not DFT (118 atoms): 108 s on one shared H100.", "relaxations with a learned potential, and not DFT, 2 runs (118 to 128 atoms): 1 to 2 s each on one shared H100.", "rev-vdW-DF2 relaxation of a slab in our DFT code, 6 runs (118 to 128 atoms): 103 to 308 s each on 16 vCPUs (AMD EPYC, Intel Xeon).", "rev-vdW-DF2 single point on a slab in our DFT code, with a search for lower electronic states, 3 runs (118 to 128 atoms): 126 to 908 s each on 16 vCPUs (AMD EPYC, Intel Xeon).", "a search for a fragment's poses with the learned potential PET-MAD (122 atoms): 549 s on 16 vCPUs (AMD EPYC).", "a search for a fragment's poses among spectators with the learned potential PET-MAD (128 atoms): 280 s on 16 vCPUs (AMD EPYC).", "r²SCAN+rVV10 single point on a slab in our DFT code, with a search for lower electronic states, 2 runs (118 to 128 atoms): 205 to 290 s each on 16 vCPUs (AMD EPYC).", "optB88-vdW single point on a slab in our DFT code, with a search for lower electronic states, 2 runs (118 to 128 atoms): 66 to 70 s each on 16 vCPUs (AMD EPYC).", "RPBE single point on a slab in our DFT code, with a search for lower electronic states, 2 runs (118 to 128 atoms): 68 to 102 s each on 16 vCPUs (AMD EPYC, Intel Xeon).", "rev-vdW-DF2 force constants of an adsorbate by finite differences in our DFT code, 2 runs (128 atoms): 1,273 to 1,663 s each on 16 vCPUs (Intel Xeon)."]}